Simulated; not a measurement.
{"formula": "TbSeI", "space_group": "Pmmn", "property": "band gap", "method": {"name": "HSE06, without phonons or spin–orbit coupling, but for the values that name the coupling", "program": "our DFT code", "known_error": "In our tests on six semiconductors with 4f electrons in the core, HSE06's gap was narrower than the measured one, mostly an edge of absorption, by 0.35 eV on average and by up to 0.6."}, "notes": ["Real 4f levels can lie within the gap, and absorb light below it.", "The remaining notes are on the crystal's structure and ground state.", "Tb is calculated as trivalent, with its 4f electrons held in the core, so their moment and levels are left out. Its PAW file is pslibrary's, regenerated with an added f projector that was set by agreement with VASP.", "The ground state's values with spin–orbit coupling are our DFT code's without it, plus the changes that VASP finds in r²SCAN, since our DFT code can't add it with our PAW files that hold 4f electrons in the core."], "caution": "The crystal's structure or ground state is in some doubt; see the notes after the results.", "values": {"band_gap_eV": 3.0, "gap_type": "direct", "valence_top_at": "Γ", "conduction_bottom_at": "Γ", "least_direct_gap_eV": 3.0, "band_gap_with_spin_orbit_eV": 2.79, "least_direct_gap_with_spin_orbit_eV": 2.79}, "structure": {"origin_choice": 2, "cell": {"a": 4.235, "b": 5.643, "c": 8.85}, "sites": [["Tb", "2a", 0.25, 0.25, 0.1272], ["Se", "2b", 0.25, 0.75, 0.091], ["I", "2b", 0.25, 0.75, 0.6268]], "relaxed_in": "r²SCAN+rVV10", "starting_structure": "a calculated one, made by putting other elements into a structure from the Materials Project or the Crystallography Open Database and relaxing it with the learned potential PET-OMat"}, "ground_state": {"method": "r²SCAN+rVV10", "program": "our DFT code", "energy_above_hull_meV_per_atom": 0, "band_gap_eV": 2.5, "band_gap_with_spin_orbit_eV": 2.29, "magnetic_order_without_4f_moments": "none"}, "notes_on_the_results": {"notes": ["The gap with spin–orbit coupling is HSE06's, less the 0.21 eV that the coupling takes from the gap in VASP's r²SCAN on this structure. That is only an estimate, and may be too wide, since VASP's band edges weren't searched for. The least direct gap with it is estimated in the same way. The coupling can't be added in our DFT code, since our PAW files with 4f electrons in the core are only scalar-relativistic.", "The remaining notes are on the crystal's structure and ground state.", "The ground state's band edges weren't searched for again with spin–orbit coupling, so its gap with that may be too wide."]}, "run_times": {"this_property": ["Our DFT code, HSE06 single point with band energies (6 atoms, 64 k-points, bands at 3 k-points): 85 s on 16 vCPUs (Intel Xeon)."]}}